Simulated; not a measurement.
{"formula": "CsPaN2", "space_group": "R-3m", "property": "effective masses", "method": {"name": "r²SCAN without spin–orbit coupling or phonons, as the bare bands' conductivity masses, averaged over each edge's carriers at 300 K", "program": "The DFT code and BoltzTraP2 26.3.1", "known_error": "We have no test on f bands, whose masses depend strongly on the functional."}, "notes": ["A carrier's mass is the harmonic mean over directions.", "The distance to the next band is the least at one k-point, among the states within 0.1 eV of the edge.", "In reality an actinide's 5f bands are much changed by spin–orbit coupling and by correlation, which are left out, so the figures for any edge that is made of them are only a rough guide.", "Coordinates of k are in the reciprocal axes of the conventional cell.", "The remaining notes are on the crystal's structure and ground state.", "Few compounds of Pa have been made, so a missing competing phase is likelier than usual.", "The gap in r²SCAN is typically 20 to 30% too narrow, by our tests.", "With spin–orbit coupling a gap in r²SCAN is usually too narrow, so it needn't be nearer the real one than the gap without."], "values": {"electron_mass_mₑ": 0.6, "electron_masses_by_direction_mₑ": {"in the ab plane": 0.46, "along c": 1.4}, "electron_density_of_states_mass_mₑ": 1.6, "effective_density_of_conduction_states_at_300_K_per_cm3": 5e+19, "conduction_bottom_at": "zone-boundary point k = (0, 0.5, 1)", "distance_to_the_next_conduction_band_eV": 1.14, "hole_mass_mₑ": 0.85, "hole_masses_by_direction_mₑ": {"in the ab plane": 0.69, "along c": 1.6}, "hole_density_of_states_mass_mₑ": 3.0, "effective_density_of_valence_states_at_300_K_per_cm3": 1.3e+20, "valence_top_at": "zone-boundary point k = (0, 0.5, 1)", "distance_to_the_next_valence_band_eV": 0.08}, "structure": {"cell": {"a": 3.626, "c": 21.227}, "sites": [["Cs", "3a", 0, 0, 0], ["Pa", "3b", 0, 0, 0.5], ["N", "6c", 0, 0, 0.2145]], "relaxed_in": "r²SCAN", "starting_structure": "a calculated one from the Alexandria database"}, "ground_state": {"method": "r²SCAN", "program": "dft", "energy_above_hull_meV_per_atom": 0, "magnetic_order": "none"}, "run_times": {"this_property": ["r²SCAN single point with band energies, 6 runs (4 atoms, 196 k-points): from 10 s (bands at 80 k-points) to 22 s (bands at 320 k-points) on 4 vCPUs (Intel Xeon), summing to 84 s.", "BoltzTraP2, band interpolation and Boltzmann transport (4 atoms, 3 bands, 667 irreducible k-points): 52 s on 4 vCPUs (AMD EPYC).", "Together these used 9.1 vCPU-minutes."]}}